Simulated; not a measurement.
{"formula": "Sr2CuO2F", "space_group": "R-3m", "property": "electronic permittivity and Born charges", "method": {"name": "HSE06 perturbation theory, with the ions held, on the structure from r²SCAN", "program": "dft", "known_error": "In our tests of HSE06 on 19 crystals without moments, the electronic permittivity was typically 2% from the measured one, and at worst 35% too low."}, "notes": ["The indices and the reflectance, at normal incidence, hold well below the gap and above the vibrations, and the polarisability is by Clausius and Mossotti's relation. A single permittivity is a mean over directions, and the single index and the reflectance follow from the mean electronic permittivity. The principal indices are listed lowest first, and the birefringence is their spread.", "Tensors have x along a and y in the plane of a and b, and a Born tensor is that of the atom at its site's listed position, with a row for each direction of the field.", "The structure's stability wasn't tested in HSE06.", "The remaining notes are on the crystal's structure and ground state.", "r²SCAN binds monovalent Cu in oxides too weakly against divalent Cu and the metal, by about 0.1 eV for each Cu atom in our test against measurement. So it makes Cu₂O unstable against CuO and Cu, though the real one is stable.", "r²SCAN puts Cu's and Ag's filled d levels too high, so such a compound's gap is typically 0.8 to 1.5 eV too narrow, and can close."], "values": {"electronic_permittivity": 3.1, "refractive_index": 1.76, "principal_refractive_indices": [1.681, 1.799, 1.799], "birefringence": 0.118, "reflectance_below_the_gap": 0.076, "electronic_polarisability_Å3_per_formula_unit": 10.8, "electronic_permittivity_tensor": [[3.24, 0, 0], [0, 3.24, 0], [0, 0, 2.83]], "born_charges_e": [{"site": "Sr", "mean": 2.43, "tensor": [[2.59, 0, 0], [0, 2.59, 0], [0, 0, 2.11]]}, {"site": "Cu", "mean": 0.16, "tensor": [[-0.37, 0, 0], [0, -0.37, 0], [0, 0, 1.2]]}, {"site": "O", "mean": -1.81, "tensor": [[-1.74, 0, 0], [0, -1.74, 0], [0, 0, -1.94]]}, {"site": "F", "mean": -1.4, "tensor": [[-1.33, 0, 0], [0, -1.33, 0], [0, 0, -1.54]]}]}, "structure": {"cell": {"a": 3.944, "c": 24.417}, "sites": [["Sr", "6c", 0, 0, 0.2318], ["Cu", "3a", 0, 0, 0], ["O", "6c", 0, 0, 0.0736], ["F", "3b", 0, 0, 0.5]], "relaxed_in": "r²SCAN", "starting_structure": "a calculated one from the Open Quantum Materials Database"}, "ground_state": {"method": "r²SCAN", "program": "dft", "energy_above_hull_meV_per_atom": 92, "magnetic_order": "none"}, "run_times": {"this_property": ["HSE06 single point (6 atoms, 49 k-points): 8 s on 16 vCPUs (Intel Xeon).", "HSE06 DFPT permittivity and Born charges with their ground state (6 atoms, 49 k-points, further k-points of its own for the field's response): 23 s on 16 vCPUs (Intel Xeon).", "Together these used 8.3 vCPU-minutes."]}}